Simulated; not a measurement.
{"formula": "BiMn7O12", "space_group": "Cm", "property": "relaxed structure and formation energy", "method": {"name": "r²SCAN+U (U = 1.7 eV on Mn)", "program": "dft", "known_error": "On oxides and halides with a U in our tests, it missed measured formation enthalpies by 0.03 eV per atom and volumes by 1% on average. Its competing phases and elements may have used any of our builds. Put on one zero, their energies agreed within 0.13 meV per atom in nine of ten, but about one magnetic run in fifty ended in another state."}, "notes": ["A learned potential took the relaxation's first steps, and DFT finished it. No distortion of lower symmetry was looked for, except any that an order of spins or orbitals brings, so the crystal may be unstable against one.", "The values with spin–orbit coupling rest on a further run, with no atom moved and the spins started along c. All the others leave it out. In our tests on four compounds of Pb, formation energies lay 0.12 eV per atom below measured enthalpies on average without the coupling, and 0.03 below with it.", "The hull is built from a list of measured and predicted phases of these elements, in the same method. Most of those were relaxed by a learned potential and then loosely by DFT, which in a few left the potential's cell as it was.", "The energies of the metals with a U, and of O₂, F₂ and Cl₂, each have a shift that is fitted to measured formation enthalpies.", "The states at the Fermi level are averaged over about 0.1 eV.", "A label such as Mn1 counts that element's sites, in the structure's order.", "The formation energy is relative to rhombohedral Bi, Mn's fitted energy and O₂'s fitted energy.", "r²SCAN+U can choose the wrong magnetic order, or give one to a crystal that really has none."], "caution": "Some of these results are doubtful; see the notes after them.", "structure": {"cell": {"a": 10.579, "b": 7.436, "c": 7.509, "beta": 134.6}, "sites": [["Bi", "2a", -0.0001, 0, -0.0006], ["Mn", "2a", 0.0282, 0, 0.5034], ["Mn", "2a", 0.5295, 0, 0.0098], ["Mn", "2a", 0.5355, 0, 0.5174], ["Mn", "4b", 0.2769, 0.2421, 0.0112], ["Mn", "4b", 0.2831, 0.2492, 0.508], ["O", "2a", 0.201, 0, 0.8634], ["O", "2a", 0.2066, 0, 0.4933], ["O", "2a", 0.8466, 0, 0.5055], ["O", "2a", 0.8584, 0, 0.136], ["O", "4b", 0.0188, 0.3085, 0.1734], ["O", "4b", 0.0404, 0.3113, 0.8451], ["O", "4b", 0.2288, 0.3269, 0.6998], ["O", "4b", 0.3525, 0.1796, 0.3385]], "relaxed_in": "r²SCAN+U (U = 1.7 eV on Mn)", "before_relaxation": {"source": "a calculated one from the Materials Project", "space_group": "Cm", "cell": {"a": 10.743, "b": 7.522, "c": 7.625, "beta": 134.65}, "sites": [["Bi", "2a", 0, 0, 0], ["Mn", "2a", 0.0271, 0, 0.502], ["Mn", "2a", 0.5323, 0, 0.0149], ["Mn", "2a", 0.536, 0, 0.5143], ["Mn", "4b", 0.2765, 0.242, 0.0114], ["Mn", "4b", 0.2837, 0.2488, 0.5094], ["O", "2a", 0.1977, 0, 0.8626], ["O", "2a", 0.2063, 0, 0.4933], ["O", "2a", 0.8432, 0, 0.4999], ["O", "2a", 0.8584, 0, 0.1345], ["O", "4b", 0.0178, 0.3082, 0.1743], ["O", "4b", 0.0412, 0.3088, 0.8494], ["O", "4b", 0.2298, 0.3272, 0.6997], ["O", "4b", 0.3527, 0.1802, 0.3406]]}}, "values": {"formation_energy_eV_per_atom": -1.919, "energy_above_hull_meV_per_atom": 32, "band_gap_eV": 0.0, "states_at_fermi_level_per_eV_per_atom": 0.13, "unenhanced_sommerfeld_coefficient_mJ_per_K2_per_mol_of_atoms": 0.3, "density_g_per_cm3": 6.2, "volume_Å3_per_atom": 10.52, "magnetic_order": "ferromagnetic", "kind_of_order_is_decided_in_this_method": false, "net_moment_μB_per_formula_unit": 28.0, "formation_energy_with_spin_orbit_eV_per_atom": -1.894, "band_gap_with_spin_orbit_eV": 0.0, "states_at_fermi_level_with_spin_orbit_per_eV_per_atom": 0.13, "dimensions_of_bonding": 3, "is_polar": true, "nearest_neighbours_Å": {"Mn–O": 1.92, "Bi–O": 2.33}, "neighbours": {"Bi": "12 O at 2.33 to 2.97 Å [BiO₁₂ icosahedron]", "Mn1": "6 O (4 at 1.93 to 1.97 and 2 at 2.73 Å) [MnO₄ square, angles 84 to 94°; 2 more O at 2.86 Å]", "Mn2": "8 O (4 at 1.93 and 4 at 2.75 to 2.89 Å) [MnO₄ square, angles 86 to 95°; 4 more O at 3.32 to 3.41 Å]", "Mn3": "4 O (2 at 1.92 and 2 at 1.94 Å) [MnO₄ square, angles 83 to 94°]", "Mn4 and Mn5": "6 O at 1.92 to 2.11 Å [MnO₆ octahedron, angles 86 to 98°]", "O1 and O2": "3 Mn at 1.93 to 1.99 Å and 1 Bi at 2.67 to 2.94 Å", "O3 and O8": "4 Mn (3 at 1.92 to 2.03 and 1 at 2.73 to 2.75 Å) and 1 Bi at 2.82 to 2.97 Å", "O4, O5 and O7": "3 Mn at 1.93 to 2.11 Å and 1 Bi at 2.33 to 2.58 Å", "O6": "3 Mn (1 at 1.92, 1 at 1.93 and 1 at 2.08 Å) and 1 Bi at 2.75 Å"}, "shortest_distances_of_other_pairs_Å": {"Bi–Mn": 3.09, "Mn–Mn": 3.21}, "lowest_mixture_of_other_formulas": [{"formula": "BiMn2O5", "space_group": "Pbam", "share_of_atoms": 0.4, "formation_energy_eV_per_atom": -1.814, "structure_is_from": "the Materials Project"}, {"formula": "Mn3O4", "space_group": "I4_1/amd", "share_of_atoms": 0.35, "formation_energy_eV_per_atom": -2.061}, {"formula": "Mn2O3", "space_group": "Pbca", "share_of_atoms": 0.25, "formation_energy_eV_per_atom": -2.018, "structure_is_from": "the Materials Project"}], "energy_above_that_mixture_meV_per_atom": 32}, "measured": ["The measured magnetic order is antiferromagnetic, in a modulated E-type pattern on the B sites, at 1.5 K, by neutron diffraction, on a powder (Gauzzi et al., arXiv:1106.4455, 2011).", "A real order can be non-collinear, or repeat over a longer distance than any of the few arrangements that are calculated."], "notes_on_the_results": {"notes": ["Through its 12 O, Bi shares faces with 8 Mn, edges with 6 Mn, and corners with 6 Mn. Through its 4 to 8 O, each Mn shares faces with 0 to 2 Bi, edges with 0 to 2 Bi and 0 to 10 Mn, and corners with 0 to 4 Bi and 0 to 10 Mn.", "Another structure of this formula, one from the Materials Project in space group Im-3, lies 3 meV per atom above the crystal, which counts as a tie, and has nearly the same volume.", "The relaxed crystal is itself among the listed phases, one from the Materials Project, and the Materials Project or the COD lists a sample in its space group.", "Occupations of the d shells' natural orbitals, out of 1 for each spin, with U = 1.7 eV on Mn: Mn1, majority 0.99 × 3, 0.98, 0.56 and minority 0.24, 0.09, 0.08, 0.05 × 2; Mn2, majority 0.99 × 3, 0.97, 0.55 and minority 0.25, 0.09, 0.08, 0.05 × 2; Mn3, majority 0.99 × 3, 0.97, 0.55 and minority 0.25, 0.09, 0.08, 0.05 × 2; Mn4, majority 1.00, 0.99 × 2, 0.87, 0.61 and minority 0.21, 0.16, 0.08, 0.07, 0.06. Other sites are left out.", "The electrons with a U may settle in several states, and this is the lowest that a search found in this cell.", "The crystal comes out as a metal with its U, which suits insulators: a U favours moments, and an order of charges or orbitals that would open a gap can be missed."]}, "run_times": {"relaxation_and_ground_state": ["The learned potential PET-OMat, first guess at the structure, which DFT may not use (20 atoms): 17 s on 4 vCPUs (Intel Xeon).", "r²SCAN+U single point, 4 runs (20 atoms, spin-polarised): from 10 s (3×3×3 k-mesh, light settings) to 31 s (45 k-points) on 4 vCPUs (AMD EPYC), summing to 69 s.", "r²SCAN+U single point, 51 runs (spin-polarised): from 15 s (20 atoms, 5×5×5 k-mesh, light settings) to 83 s (40 atoms, 96 k-points) on 16 vCPUs, summing to 25 min.", "r²SCAN+U search for the lowest filling of the orbitals, 2 runs (20 atoms, 16 k-points, spin-polarised, light settings): 14 to 25 s each on 4 vCPUs (AMD EPYC).", "r²SCAN+U relaxation, 8 runs (spin-polarised): from 61 s (20 atoms, 192 k-points, 8 steps) to 2.8 min (20 atoms, 192 k-points, 9 steps) on 16 vCPUs, summing to 14 min.", "r²SCAN+U single point with band energies, 2 runs (20 atoms, 448 k-points, spin-polarised): 65 s (bands at 26 k-points) and 2.2 min (bands at 282 k-points) on 16 vCPUs (AMD EPYC).", "r²SCAN+U single point with density of states (20 atoms, 100 k-points, 800-point k-mesh for the density of states, spin-polarised): 53 s on 16 vCPUs (AMD EPYC).", "r²SCAN+U+SOC single point with density of states (20 atoms, 100 k-points, 800-point k-mesh for the density of states): 10 min on 32 vCPUs (AMD EPYC).", "Together these used 17 vCPU-hours."]}}